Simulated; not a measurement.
{"formula": "YCoGa3", "space_group": "Pnma", "property": "orbital make-up of the electronic states", "method": {"name": "r²SCAN, with Löwdin's projections of the states", "program": "our DFT code", "known_error": "In our tests on 61 crystals, our DFT code and VASP agreed within 0.05 eV on a centre and 1 point on a share nine times in ten, but another choice of orbitals often changes a share by 10 to 60% of itself, and typically moves a centre by 0.1 eV, or by 0.3 for an early metal's d and 0.7 for a metal's p."}, "notes": ["Our DFT code projects the states on free atoms' orbitals, made orthogonal by Löwdin's method, and our own script averages over energy, so counts and shares are approximate.", "A shell's centre is the mean energy of the middle 80% of its filled states, over all its element's atoms, and its marks are the means around their 10% and 90% points. Its count includes its share of the bonds, so a formally empty shell has one too.", "Energies are from the Fermi level, and states are counted down to −12 eV, or −17 for Y 4d, Ga 4s and Ga 4p. A shell may have gaps between its marks, so its centre is a mean and needn't be a level. Weight in a distant band can pull a mark far out, and the centre too.", "Densities of states are of both spins, and are converged to about 5%, except beside narrow peaks and in dips. Those at the Fermi level are averaged over about 0.1 eV, so beside a steep edge they take in its tail.", "The rest of the states lies in shells that aren't named, such as most elements' outer s, or in no orbital, as between the atoms. Most metals' empty p shells aren't projected on, so their neighbours' counts and shares take in part of that weight.", "The d shell of Y is wide enough to take in part of the neighbours' states, so its weight in the filled states and at the Fermi level can be too high.", "The remaining notes are on the crystal's structure and ground state.", "r²SCAN puts the magnetic metals Cr, Fe and Co too low in energy beside many of their compounds, so one that has been made can seem unstable, most of all where that element is among its competing phases."], "caution": "The crystal's structure or ground state is in some doubt; see the notes after the results.", "structure": {"cell": {"a": 8.134, "b": 4.051, "c": 10.381}, "sites": [["Y", "4c", 0.1977, 0.25, 0.016], ["Co", "4c", 0.1064, 0.25, 0.3523], ["Ga", "4c", 0.0538, 0.25, 0.5838], ["Ga", "4c", 0.3562, 0.25, 0.7204], ["Ga", "4c", 0.3854, 0.25, 0.2917]], "relaxed_in": "r²SCAN", "starting_structure": "a calculated one from the Alexandria database"}, "values": {"filled_shells": {"Y 4d": {"electrons_per_atom": 2.1, "centre_eV": -2.4, "lower_mark_eV": -6.8, "upper_mark_eV": -0.4}, "Co 3d": {"electrons_per_atom": 8.0, "centre_eV": -1.71, "lower_mark_eV": -3.2, "upper_mark_eV": -0.6}, "Ga 4s": {"electrons_per_atom": 1.1, "centre_eV": -6.54, "lower_mark_eV": -9.8, "upper_mark_eV": -2.7}, "Ga 4p": {"electrons_per_atom": 2.2, "centre_eV": -3.35, "lower_mark_eV": -8.0, "upper_mark_eV": -0.8}}, "states_at_the_fermi_level_per_eV_per_atom": 0.43, "mean_states_per_eV_per_atom_in_ranges_from_the_fermi_level": {"−1.5 to 0 eV": 0.8, "−0.3 to 0 eV": 0.47, "0 to 0.3 eV": 0.49, "0 to 1.5 eV": 0.37}, "shares_at_the_fermi_level_percent": {"Co 3d": 37, "Ga 4p": 31, "Y 4d": 25, "Ga 4s": 3, "the rest": 4}, "states_at_the_fermi_level_per_eV_per_atom_of_its_element": {"Y 4d": 0.53, "Co 3d": 0.8, "Ga 4s": 0.024, "Ga 4p": 0.22}}, "ground_state": {"method": "r²SCAN", "program": "our DFT code", "energy_above_hull_meV_per_atom": 35, "magnetic_order": "antiferromagnetic"}, "notes_on_the_results": {"notes": ["Within 1.5 eV of the Fermi level the density of states, per eV and atom and averaged over about 0.1 eV, is highest (1.16) at −1.15 eV. It stays above half of that from −2.83 to −0.38 eV, which reaches beyond those 1.5 eV. Within 1.5 eV of the Fermi level it is lowest (0.27) at +1.25 eV.", "The remaining notes are on the crystal's structure and ground state.", "Only some starts reach its moments, and DFT often gives such a metal moments that the real one lacks, so this one's may not be real."]}, "run_times": {"this_property": ["Our DFT code, r²SCAN single point with density of states (40 atoms, 100 k-points, 448-point k-mesh for the density of states, spin-polarised): 8.7 min on 16 vCPUs (AMD EPYC)."]}}